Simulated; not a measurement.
{"formula": "V12RhAl3", "space_group": "Pmmm", "property": "relaxed structure and formation energy", "method": {"name": "r²SCAN", "program": "dft", "known_error": "On magnetic metals in our tests, it missed measured formation enthalpies by 0.08 eV per atom and volumes by 2% on average. Its competing phases and elements may have used any of our builds. Put on one zero, their energies agreed within 0.13 meV per atom in nine of ten, but about one magnetic run in fifty ended in another state."}, "notes": ["A learned potential took the relaxation's first steps, and DFT finished it. No distortion of lower symmetry was looked for, except any that an order of spins or orbitals brings, so the crystal may be unstable against one.", "The hull is built from a list of measured and predicted phases of these elements, in the same method. Most of those were relaxed by a learned potential and then loosely by DFT, which in a few left the potential's cell as it was.", "In our tests the cohesive energies of 22 transition metals missed by 0.4 eV per atom on average, and a compound carries its elements' errors in proportion.", "The states at the Fermi level are averaged over about 0.1 eV.", "A label such as V1 counts that element's sites, in the structure's order.", "The formation energy is relative to bcc V, fcc Rh and fcc Al.", "Our list of phases has no other structure of this formula, so none was compared."], "caution": "Some of these results are doubtful; see the notes after them.", "values": {"formation_energy_eV_per_atom": -0.233, "energy_above_hull_meV_per_atom": 70, "cohesive_energy_eV_per_atom": 4.75, "band_gap_eV": 0.0, "states_at_fermi_level_per_eV_per_atom": 1.16, "unenhanced_sommerfeld_coefficient_mJ_per_K2_per_mol_of_atoms": 2.74, "density_g_per_cm3": 6.09, "volume_Å3_per_atom": 13.55, "magnetic_order": "antiferromagnetic", "kind_of_order_is_decided_in_this_method": false, "net_moment_μB_per_formula_unit": 0.0, "dimensions_of_bonding": 3, "is_polar": false, "nearest_neighbours_Å": {"V–V": 2.27, "V–Rh": 2.63, "V–Al": 2.64}, "neighbours": {"V1 and V3": "10 V (2 at 2.27 to 2.39 and 8 at 2.90 to 2.92 Å), 2 Rh at 2.63 to 2.66 Å and 2 Al at 2.68 to 2.70 Å", "V2 and V4": "10 V (2 at 2.31 to 2.54 and 8 at 2.88 to 2.97 Å) and 4 Al at 2.64 to 2.69 Å", "V5": "10 V (2 at 2.34 to 2.43 and 8 at 2.88 to 2.97 Å), 1 Rh at 2.65 Å and 3 Al (2 at 2.67 and 1 at 2.69 Å)", "Rh": "12 V (4 at 2.63, 4 at 2.65 and 4 at 2.66 Å) [icosahedron]", "Al1 and Al2": "12 V at 2.64 to 2.70 Å [icosahedron]"}, "lowest_mixture_of_other_formulas": [{"formula": "V3Al", "space_group": "Fm-3m", "share_of_atoms": 0.65, "formation_energy_eV_per_atom": -0.278, "structure_is_from": "our own calculations"}, {"formula": "V7Rh", "space_group": "I4/mmm", "share_of_atoms": 0.3, "formation_energy_eV_per_atom": -0.214, "structure_is_from": "Alexandria"}, {"formula": "RhAl", "space_group": "Pm-3m", "share_of_atoms": 0.05, "formation_energy_eV_per_atom": -1.167, "structure_is_from": "the Materials Project"}], "energy_above_that_mixture_meV_per_atom": 70}, "structure": {"cell": {"a": 4.765, "b": 4.746, "c": 9.586}, "sites": [["V", "2m", 0, 0.2513, 0], ["V", "2n", 0, 0.2433, 0.5], ["V", "2s", 0.5, 0, 0.1183], ["V", "2s", 0.5, 0, 0.3676], ["V", "4x", 0.2547, 0.5, 0.2477], ["Rh", "1f", 0.5, 0.5, 0], ["Al", "1h", 0.5, 0.5, 0.5], ["Al", "2q", 0, 0, 0.25]], "relaxed_in": "r²SCAN", "before_relaxation": {"source": "a calculated one from the Alexandria database", "space_group": "Pmmm", "cell": {"a": 4.781, "b": 4.785, "c": 9.634}, "sites": [["V", "2m", 0, 0.2503, 0], ["V", "2n", 0, 0.2424, 0.5], ["V", "2s", 0.5, 0, 0.1201], ["V", "2s", 0.5, 0, 0.3692], ["V", "4x", 0.2527, 0.5, 0.2476], ["Rh", "1f", 0.5, 0.5, 0], ["Al", "1h", 0.5, 0.5, 0.5], ["Al", "2q", 0, 0, 0.2507]]}}, "notes_on_the_results": {"notes": ["The relaxed crystal is itself among the listed phases, one from Alexandria.", "The magnetic order is undecided, since the lowest states are too close to rank with confidence. DFT often gives a metal weak moments that the real one lacks, so this one's may not be real."]}, "run_times": {"relaxation_and_ground_state": ["The learned potential PET-OMat, first guess at the structure, which DFT may not use (16 atoms): 8 s on 4 vCPUs (Intel Xeon).", "r²SCAN single point, 3 runs (16 atoms): from 14 s (144 k-points, light settings) to 28 s (48 k-points, spin-polarised) on 4 vCPUs (AMD EPYC), summing to 66 s.", "r²SCAN single point, 15 runs: from 8 s to 67 s (both of those: 16 atoms, 144 k-points, spin-polarised, light settings) on 16 vCPUs (AMD EPYC), summing to 5.4 min.", "r²SCAN relaxation, 2 runs (16 atoms, 180 k-points): 8 s (2 steps) and 17 s (6 steps) on 16 vCPUs (AMD EPYC).", "r²SCAN single point with band energies (16 atoms, 448 k-points, bands at 207 k-points, spin-polarised): 79 s on 16 vCPUs (AMD EPYC).", "Together these used 2.0 vCPU-hours."]}}